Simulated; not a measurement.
{"formula": "Ca2Pd3Bi2", "space_group": "C2/m", "property": "relaxed structure and formation energy", "method": {"name": "r²SCAN", "program": "dft", "known_error": "On compounds other than oxides and halides in our tests, it missed measured formation enthalpies by 0.06 eV per atom and volumes by 1.6% on average. Its competing phases and elements may have used any of our builds. Put on one zero, their energies agreed within 0.13 meV per atom in nine of ten, but about one magnetic run in fifty ended in another state."}, "notes": ["A learned potential took the relaxation's first steps, and DFT finished it. No distortion of lower symmetry was looked for, except any that an order of spins or orbitals brings, so the crystal may be unstable against one.", "The values with spin–orbit coupling rest on a further run, with no atom moved. All the others leave it out. In our tests on four compounds of Pb, formation energies lay 0.12 eV per atom below measured enthalpies on average without the coupling, and 0.03 below with it.", "The hull is built from a list of measured and predicted phases of these elements, in the same method. Most of those were relaxed by a learned potential and then loosely by DFT, which in a few left the potential's cell as it was.", "In our tests the cohesive energies of 22 transition metals missed by 0.4 eV per atom on average, and a compound carries its elements' errors in proportion.", "Without spin–orbit coupling, which lowers free atoms of Tl, Pb, Bi and Po, the cohesive energy is too high.", "The states at the Fermi level are averaged over about 0.1 eV.", "A label such as Pd1 counts that element's sites, in the structure's order.", "The formation energy is relative to fcc Ca, fcc Pd (ferromagnetic in r²SCAN, unlike the real metal; the moments lower that metal by about 10 meV per Pd atom) and rhombohedral Bi.", "Our list of phases has no other structure of this formula, so none was compared."], "structure": {"cell": {"a": 11.253, "b": 4.401, "c": 7.066, "beta": 112.74}, "sites": [["Ca", "4i", 0.3742, 0, 0.2526], ["Pd", "2a", 0, 0, 0], ["Pd", "4i", 0.1024, 0, 0.431], ["Bi", "4i", 0.3443, 0, 0.7654]], "relaxed_in": "r²SCAN", "before_relaxation": {"source": "a calculated one from the Alexandria database", "space_group": "C2/m", "cell": {"a": 11.398, "b": 4.4, "c": 7.156, "beta": 112.99}, "sites": [["Ca", "4i", 0.3764, 0, 0.2512], ["Pd", "2a", 0, 0, 0], ["Pd", "4i", 0.1015, 0, 0.4313], ["Bi", "4i", 0.3427, 0, 0.7645]]}}, "values": {"formation_energy_eV_per_atom": -0.656, "energy_above_hull_meV_per_atom": 72, "cohesive_energy_eV_per_atom": 3.66, "band_gap_eV": 0.0, "states_at_fermi_level_per_eV_per_atom": 0.44, "unenhanced_sommerfeld_coefficient_mJ_per_K2_per_mol_of_atoms": 1.04, "density_g_per_cm3": 8.41, "volume_Å3_per_atom": 23.05, "magnetic_order": "none", "formation_energy_with_spin_orbit_eV_per_atom": -0.627, "band_gap_with_spin_orbit_eV": 0.0, "states_at_fermi_level_with_spin_orbit_per_eV_per_atom": 0.45, "dimensions_of_bonding": 3, "is_polar": false, "nearest_neighbours_Å": {"Pd–Bi": 2.79, "Pd–Pd": 2.81, "Ca–Pd": 3.08}, "neighbours": {"Ca": "8 Pd at 3.08 to 3.89 Å, 4 Bi (1 at 3.22, 2 at 3.27 and 1 at 3.33 Å) and 1 Ca at 3.55 Å [1 more Bi at 3.77 Å]", "Pd1": "2 Pd at 2.81 Å, 4 Bi at 2.90 Å and 6 Ca (4 at 3.46 and 2 at 3.89 Å)", "Pd2": "3 Bi (2 at 2.79 and 1 at 2.83 Å), 2 Pd at 2.81 and 2.83 Å and 5 Ca (2 at 3.08, 2 at 3.24 and 1 at 3.73 Å)", "Bi": "5 Pd (2 at 2.79, 1 at 2.83 and 2 at 2.90 Å) and 4 Ca (1 at 3.22, 2 at 3.27 and 1 at 3.33 Å) [1 more Ca at 3.77 Å]"}, "shortest_distances_of_other_pairs_Å": {"Bi–Bi": 3.78}, "lowest_mixture_of_other_formulas": [{"formula": "CaPdBi", "space_group": "Pnma", "share_of_atoms": 0.696, "formation_energy_eV_per_atom": -0.82, "structure_is_from": "the Materials Project"}, {"formula": "Ca2Pd9Bi3", "space_group": "Cmcm", "share_of_atoms": 0.25, "formation_energy_eV_per_atom": -0.474, "structure_is_by_analogy": true}, {"formula": "CaPd2", "space_group": "Fd-3m", "share_of_atoms": 0.054, "formation_energy_eV_per_atom": -0.716, "structure_is_from": "the Materials Project"}], "energy_above_that_mixture_meV_per_atom": 72}, "notes_on_the_results": {"notes": ["No lower state came from starting with parallel spins."]}, "run_times": {"relaxation_and_ground_state": ["The learned potential PET-MAD, first guess at the structure, which DFT may not use (7 atoms): 11 s on 4 vCPUs (Intel Xeon).", "r²SCAN single point, 5 runs (7 atoms): from 10 s (200 k-points, light settings) to 31 s (525 k-points) on 4 vCPUs (AMD EPYC), summing to 94 s.", "r²SCAN relaxation (7 atoms, 240 k-points, 6 steps): 15 s on 16 vCPUs (AMD EPYC).", "r²SCAN single point with band energies (7 atoms, 288 k-points, bands at 369 k-points): 16 s on 16 vCPUs (AMD EPYC).", "r²SCAN single point with density of states (7 atoms, 108 k-points, 864-point k-mesh for the density of states): 10 s on 16 vCPUs (AMD EPYC).", "r²SCAN+SOC single point with density of states (7 atoms, 108 k-points, 864-point k-mesh for the density of states): 26 s on 16 vCPUs (AMD EPYC).", "Together these used 25 vCPU-minutes."]}}